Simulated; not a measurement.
{"formula": "CsYScI6", "space_group": "C2", "property": "relaxed structure and formation energy", "method": {"name": "r²SCAN+rVV10", "program": "our DFT code"}, "notes": ["The values with spin–orbit coupling rest on a further run, with no atom moved and the spins started along c. All the others leave it out. In our tests on six compounds, our DFT code and VASP differed by 0.01 eV per atom on average in the coupling's effect on the formation energy.", "The hull is built from a list of measured and predicted phases of these elements, in the same method. Most of those were relaxed by a learned potential and then loosely by DFT, which in a few left the potential's cell as it was.", "In our tests the cohesive energies of 22 transition metals missed by 0.4 eV per atom on average, and a compound carries its elements' errors in proportion.", "A label such as I1 counts that element's sites, in the structure's order.", "Our list of phases has no other structure of this formula, so none was compared.", "Its gap is called direct or indirect in the zone of the magnetic cell, which is twice as large as the crystal's primitive cell and folds its bands.", "Without a U, the gap in r²SCAN+rVV10 of a compound with moments on an open d shell can be several times too narrow.", "r²SCAN+rVV10 can choose the wrong magnetic order, or give one to a crystal that really has none."], "values": {"formation_energy_eV_per_atom": -1.515, "energy_above_hull_meV_per_atom": 61, "cohesive_energy_eV_per_atom": 3.52, "band_gap_eV": 0.8, "gap_is_direct": false, "least_direct_gap_eV": 0.82, "density_g_per_cm3": 3.98, "volume_Å3_per_atom": 47.7, "magnetic_order": "antiferromagnetic", "kind_of_order_is_decided_in_this_method": true, "net_moment_μB_per_formula_unit": 0.0, "formation_energy_with_spin_orbit_eV_per_atom": -1.498, "band_gap_with_spin_orbit_eV": 0.79, "dimensions_of_bonding": 3, "is_polar": true, "nearest_neighbours_Å": {"Sc–I": 2.93, "Y–I": 3.0, "Cs–I": 3.75}, "neighbours": {"Cs": "6 I (2 at 3.75, 2 at 3.76 and 2 at 3.85 Å)", "Y": "6 I (2 at 3.00, 2 at 3.02 and 2 at 3.10 Å) [YI₆ octahedron, angles 81 to 98°]", "Sc": "6 I (2 at 2.93, 2 at 2.94 and 2 at 3.03 Å) [ScI₆ octahedron, angles 84 to 101°]", "I1": "1 Sc at 2.93 Å, 1 Y at 3.00 Å and 1 Cs at 3.85 Å", "I2": "1 Y at 3.02 Å, 1 Sc at 3.03 Å and 1 Cs at 3.75 Å", "I3": "1 Sc at 2.94 Å, 1 Y at 3.10 Å and 1 Cs at 3.76 Å"}, "shortest_distances_of_other_pairs_Å": {"Y–Sc": 3.81}, "lowest_mixture_of_other_formulas": [{"formula": "CsScI3", "space_group": "P6_3/mmc", "share_of_atoms": 0.556, "formation_energy_eV_per_atom": -1.539, "structure_is_from": "the Materials Project"}, {"formula": "YI3", "space_group": "R-3", "share_of_atoms": 0.444, "formation_energy_eV_per_atom": -1.624, "structure_is_from": "the Materials Project"}], "energy_above_that_mixture_meV_per_atom": 61}, "structure": {"cell": {"a": 7.501, "b": 12.723, "c": 9.012, "beta": 93.28}, "sites": [["Cs", "2a", 0, 0, 0], ["Y", "2b", 0, 0.6496, 0.5], ["Sc", "2b", 0, 0.35, 0.5], ["I", "4c", 0.13, 0.4955, 0.2793], ["I", "4c", 0.1544, 0.1775, 0.3143], ["I", "4c", 0.1645, 0.8282, 0.3182]], "relaxed_in": "r²SCAN+rVV10", "before_relaxation": {"source": "a calculated one from the Alexandria database", "space_group": "C2", "cell": {"a": 7.708, "b": 12.983, "c": 9.079, "beta": 92.41}, "sites": [["Cs", "2a", 0, 0, 0], ["Y", "2b", 0, 0.651, 0.5], ["Sc", "2b", 0, 0.3479, 0.5], ["I", "4c", 0.1237, 0.4946, 0.2825], ["I", "4c", 0.1638, 0.1808, 0.315], ["I", "4c", 0.175, 0.824, 0.3179]]}}, "notes_on_the_results": {"notes": ["DFT reaches this structure both by itself and after a learned potential has taken the relaxation's first steps. No distortion of lower symmetry was looked for, except any that an order of spins or orbitals brings, so the crystal may be unstable against one.", "Through its 6 I, Y shares edges with 3 Sc. Through its 6 I, Sc shares edges with 3 Y. That count leaves out Cs.", "The formation energy is relative to bcc Cs, hcp Y (ferromagnetic in r²SCAN+rVV10, unlike the real metal; the moments lower that metal by about 40 meV per Y atom), hcp Sc (ferromagnetic in r²SCAN+rVV10, unlike the real metal; the moments lower that metal by about 40 meV per Sc atom) and solid I₂."], "on_the_method": {"known_error": "On compounds with a large volume per atom in our tests, it missed measured formation enthalpies by 0.06 eV per atom and volumes by 1.7% on average. Its competing phases and elements may have used any of our builds. Put on one zero, their energies agreed within 0.13 meV per atom in nine of ten, but about one magnetic run in fifty ended in another state."}}, "run_times": {"relaxation_and_ground_state": ["The learned potential PET-MAD, first guess at the structure, which DFT may not use (9 atoms): 10 s on 4 vCPUs (AMD EPYC).", "Our DFT code, r²SCAN+rVV10 single point, 3 runs (9 atoms): from 16 s (48 k-points, light settings) to 70 s (3×3×3 k-mesh, spin-polarised) on 4 vCPUs (Intel Xeon), summing to 2.4 min.", "Our DFT code, r²SCAN+rVV10 single point, 10 runs (spin-polarised): from 11 s (9 atoms, 48 k-points, light settings) to 30 s (9 atoms, 128 k-points) on 16 vCPUs (Intel Xeon), summing to 3.0 min.", "Our DFT code, r²SCAN+rVV10 relaxation, 5 runs (spin-polarised): from 25 s (9 atoms, 84 k-points, 2 steps) to 67 s (9 atoms, 48 k-points, 8 steps) on 16 vCPUs (Intel Xeon), summing to 3.4 min.", "Our DFT code, r²SCAN+rVV10 single point with band energies, 4 runs (18 atoms, spin-polarised): from 28 s (18 k-points, bands at 11 k-points) to 3.0 min (45 k-points, bands at 47 k-points) on 16 vCPUs (Intel Xeon), summing to 6.6 min.", "Our DFT code, r²SCAN+rVV10+SOC single point with band energies (18 atoms, 18 k-points, bands at 11 k-points): 2.6 min on 16 vCPUs (Intel Xeon).", "Together these used 4.3 vCPU-hours."]}}